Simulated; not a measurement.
{"formula": "Ta2Co3Si", "space_group": "P6_3/mmc", "property": "a calculation that gave no result", "of": {"calculation": "magnetocrystalline anisotropy", "settings": {"functional": "r2SCAN", "self-consistent": false}}, "method": {"name": "magnetocrystalline anisotropy, for the crystal as relaxed in r²SCAN", "program": "dft"}, "notes": ["The remaining notes are on the crystal's structure and ground state.", "r²SCAN puts the magnetic metals Cr, Fe and Co too low in energy beside many of their compounds, so one that has been made can seem unstable, most of all where that element is among its competing phases."], "caution": "The crystal's structure or ground state is in some doubt; see the notes after the results.", "structure": {"cell": {"a": 4.806, "c": 7.494}, "sites": [["Ta", "4f", "1/3", "2/3", 0.0599], ["Co", "6h", 0.8308, 0.6616, 0.25], ["Si", "2a", 0, 0, 0]], "relaxed_in": "r²SCAN", "starting_structure": "a calculated one from the Materials Project"}, "ground_state": {"method": "r²SCAN", "program": "dft", "energy_above_hull_meV_per_atom": 14, "magnetic_order": "ferromagnetic", "kind_of_order_is_decided_in_this_method": false}, "notes_on_the_results": {"notes": ["The anisotropy is not settled, since in r²SCAN the moments shrink to 0.09 μB or less, from 0.08 in the ground state.", "The remaining notes are on the crystal's structure and ground state.", "The magnetic order is undecided, since the lowest states are too close to rank with confidence. DFT often gives a metal weak moments that the real one lacks, so this one's may not be real."]}, "run_times": {"this_calculation": ["r²SCAN single point with force-theorem magnetic anisotropy (12 atoms, 320 k-points, spin-polarised): 1.7 min on 4 vCPUs (AMD EPYC)."]}}